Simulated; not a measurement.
{"material": "amorphous SiO₂/largely crystalline HfO₂ with an oxide layer of 50% La and 50% Mg", "family": "dipole layers between amorphous silica and largely crystalline hafnia", "design": {"dopant": "La", "codopant": "Mg", "share": 50}, "added_cations_1e14_per_cm2": {"La": 3.63, "Mg": 3.63}, "method": "Learned potentials made this structure. NEP89 quenched the two films, and PET-MAD relaxed them, and then, with every mass set to 25 u, melted the middle of the stack at 5000 K, held it at 3200 K for 4.5 ps, cooled it to 1400 K in 9 ps and then to 100 K, and relaxed it. r²SCAN at 500 eV (PAW, Γ point, dipole correction) then relaxed it for up to 12 steps, towards 0.12 eV/Å. Atoms tagged 0 stayed where the potentials put them, and those tagged 2 moved as one body. The undoped stacks' and crystalline oxides' values were calculated beforehand in the DFT code, with the same PAW files. A threshold shift is the vacuum step of a blank, which is the same stack with a layer of HfO₂, less this stack's.", "check_against_measurements": "This method missed its check: for six elements, differences between mean shifts were 0.32 V off, where 0.25 was allowed and predicting no change gives 0.44. That supports a large change's direction, and not its size. The other quantities are unchecked.", "limits": "There is no silicon channel, gate metal or fixed charge, and the layer was put at the interface by hand. The potentials have no explicit long-range electrostatics. PET-MAD's energies favour large dipoles more than r²SCAN's do, so it probably exaggerates differences between layers. The slab's free faces can set its gap. The melt's height is fixed by an assumed volume for each oxide, which the added thickness mostly repeats.", "note": "This is one small glass. Its step scatters from glass to glass by 0.6 to 1.2 V, depending on the layer, so only the mean of many is a prediction. A state's shares are as the DFT code divides it among the atoms, and another division would give other shares.", "zero_of_the_shifts": "The blank only adds HfO₂ to HfO₂, which should shift nothing, yet its vacuum step lies 0.26 ± 0.05 V from that of the stack with no layer, for an unknown cause. So the zero of these shifts is unsure by about that much, and those from the blank were mostly more negative than the measured ones.", "threshold_shift_of_all_cells_V": {"mean": -0.512, "standard_error": 0.077, "cells": 128, "mean_from_the_stack_with_no_layer": -0.247}, "r2SCAN": {"vacuum_step_hafnia_less_silica_eV": 0.044, "slab_gap_eV": 3.983, "highest_filled_state_shares": {"Si": 0.0, "O": 0.95, "Hf": 0.05, "Mg": 0.0, "La": 0.0}, "lowest_empty_state_shares": {"Si": 0.23, "O": 0.67, "Hf": 0.01, "Mg": 0.04, "La": 0.05}, "threshold_shift_V": -1.462, "largest_force_left_eV_per_angstrom": 0.028, "dopants": {"La": {"effective_coordination_number": 5.17, "oxygen_bond_angstrom": 2.407, "share_of_its_oxygens_on_Si": 0.39, "share_of_its_oxygens_on_Hf": 0.61}, "Mg": {"effective_coordination_number": 3.97, "oxygen_bond_angstrom": 2.028, "share_of_its_oxygens_on_Si": 0.53, "share_of_its_oxygens_on_Hf": 0.4}}, "Si_O_Si_bridges": 42, "oxygens_on_one_Si": 11, "O_O_bonds": 0}, "structure_from_the_learned_potentials": {"cell_angstrom": [10.5, 10.5, 29.0], "elements": "Si O O Si Si Si Si O O Si Si O Si O O O O O O Si O O Si O O O O Si O Si O Si O O O O O O Si O O O Si O Si O Si Si O Si O Si Si O O Si O O O O O O O Si O Si O O O O O O O O O Hf Hf Hf O O O Hf O Hf O Hf O Hf Hf Hf O O O Hf O O Hf Hf O O Hf Hf O O O Hf O O Hf O O Hf O O O O O Hf Hf O O Hf O O Hf O O Hf Hf O O O O O O O O O O O Hf O O O Mg O Mg O O La O O Mg O O La Mg La O O La O", "tags": "000110000011010101110110011001011111011101001111100011011110010010101010121212222212222122112112112121211122111211212122112212222111211211211122111111111111111111", "positions_angstrom": [[0.76, 0.581, 6.08], [4.452, 4.374, 8.246], [8.65, 3.185, 6.969], [3.573, 3.643, 12.401], [10.026, 5.162, 10.477], [4.683, 7.5, 6.78], [5.706, 1.906, 6.173], [0.191, 9.733, 6.787], [2.17, 0.05, 5.428], [8.631, 1.666, 6.38], [5.98, 7.153, 10.76], [4.451, 6.744, 10.42], [9.533, 9.768, 7.929], [4.757, 1.68, 16.014], [4.379, 6.017, 6.167], [6.818, 3.102, 15.671], [1.183, 1.844, 7.005], [1.358, 1.239, 10.788], [6.453, 6.228, 11.988], [8.178, 1.198, 12.737], [5.341, 3.475, 5.908], [5.839, 10.305, 9.577], [5.692, 5.602, 13.327], [3.704, 10.429, 7.683], [3.813, 7.754, 8.135], [5.722, 8.635, 11.519], [9.813, 6.697, 10.5], [9.352, 4.511, 7.573], [2.787, 3.875, 6.269], [7.791, 3.794, 14.522], [4.206, 8.718, 5.789], [5.257, 3.179, 16.282], [10.237, 10.164, 9.356], [6.978, 5.206, 14.233], [3.121, 10.084, 11.701], [6.792, 0.669, 11.99], [7.197, 1.58, 5.63], [8.105, 9.225, 10.864], [3.177, 4.384, 9.308], [4.774, 6.675, 14.114], [8.646, 0.603, 7.623], [3.44, 4.128, 10.851], [1.56, 3.396, 7.217], [2.054, 3.38, 8.762], [3.204, 7.169, 9.483], [7.89, 2.719, 13.283], [2.043, 8.854, 11.669], [2.943, 1.104, 11.136], [2.193, 8.178, 10.214], [7.62, 7.162, 7.928], [9.89, 1.242, 5.387], [4.726, 0.668, 8.713], [6.678, 9.907, 10.945], [3.536, 2.02, 12.303], [8.622, 8.436, 7.925], [0.011, 0.33, 10.793], [6.957, 6.978, 9.459], [3.796, 1.396, 9.803], [5.014, 4.217, 12.851], [9.582, 4.357, 9.169], [0.354, 4.46, 6.938], [0.48, 9.489, 11.74], [4.675, 0.869, 5.453], [4.265, 4.461, 6.622], [9.388, 1.152, 11.606], [3.661, 10.243, 6.058], [2.388, 5.816, 9.191], [8.454, 5.859, 7.344], [0.045, 4.378, 11.705], [5.608, 1.663, 7.79], [4.771, 9.802, 14.69], [6.298, 7.531, 7.041], [2.588, 5.01, 19.476], [6.696, 1.519, 23.611], [7.829, 8.382, 19.663], [5.258, 1.518, 22.085], [3.436, 0.042, 16.007], [0.014, 5.013, 22.081], [6.371, 10.267, 21.798], [9.141, 5.012, 23.549], [3.845, 6.773, 21.606], [0.008, 1.517, 22.082], [10.474, 3.271, 17.992], [5.256, 8.519, 22.091], [3.843, 10.271, 21.603], [7.844, 10.266, 23.183], [9.103, 3.258, 21.598], [3.654, 6.794, 19.352], [7.846, 6.766, 23.183], [7.847, 3.263, 23.181], [2.537, 6.658, 17.523], [9.793, 7.538, 13.622], [3.885, 8.523, 23.563], [1.246, 4.936, 17.89], [7.7, 6.505, 17.91], [9.097, 6.768, 21.598], [3.892, 10.253, 19.406], [9.103, 10.062, 19.399], [1.444, 8.518, 23.61], [10.382, 5.046, 19.896], [2.594, 6.768, 23.188], [9.11, 3.435, 19.503], [6.38, 3.266, 21.79], [9.925, 1.508, 19.868], [0.196, 10.275, 18.115], [3.716, 3.194, 19.444], [1.13, 3.265, 21.79], [6.702, 5.014, 23.611], [1.138, 1.595, 18.413], [6.947, 8.401, 16.172], [2.451, 4.037, 13.459], [2.596, 3.265, 23.184], [10.418, 6.613, 17.828], [1.983, 1.182, 15.232], [1.123, 6.767, 21.797], [5.062, 8.489, 19.896], [1.121, 10.269, 21.797], [9.083, 6.727, 19.499], [2.592, 10.269, 23.187], [9.137, 8.518, 23.553], [5.164, 3.527, 17.874], [6.441, 8.422, 18.168], [3.887, 1.518, 23.559], [3.852, 3.264, 21.602], [6.52, 4.958, 18.611], [6.372, 6.768, 21.799], [1.45, 5.015, 23.61], [0.008, 8.518, 22.083], [5.263, 5.015, 22.086], [7.669, 3.366, 18.235], [1.398, 4.85, 15.866], [10.333, 8.416, 19.857], [9.093, 10.268, 21.596], [5.041, 4.984, 19.993], [4.908, 1.495, 19.911], [6.697, 8.517, 23.613], [2.721, 0.384, 17.884], [7.669, 10.281, 18.023], [1.444, 1.521, 23.612], [2.482, 3.111, 17.693], [1.108, 8.365, 17.709], [4.979, 9.806, 17.64], [3.89, 5.016, 23.555], [9.137, 1.512, 23.556], [4.345, 8.474, 13.389], [4.307, 4.288, 15.619], [4.01, 6.2, 16.13], [7.853, 5.112, 20.066], [8.59, 0.286, 14.009], [0.612, 5.433, 13.785], [2.136, 8.941, 16.024], [2.552, 8.549, 19.26], [9.34, 8.06, 11.768], [2.357, 8.022, 12.977], [2.287, 1.744, 19.963], [8.632, 6.921, 15.729], [2.503, 3.217, 15.445], [6.787, 0.156, 15.802], [10.031, 8.631, 16.244], [9.21, 4.412, 14.921], [0.377, 9.706, 14.565], [5.134, 6.632, 17.876]]}, "structure_after_r2SCAN": {"cell_angstrom": [10.5, 10.5, 29.0], "elements": "Si O O Si Si Si Si O O Si Si O Si O O O O O O Si O O Si O O O O Si O Si O Si O O O O O O Si O O O Si O Si O Si Si O Si O Si Si O O Si O O O O O O O Si O Si O O O O O O O O O Hf Hf Hf O O O Hf O Hf O Hf O Hf Hf Hf O O O Hf O O Hf Hf O O Hf Hf O O O Hf O O Hf O O Hf O O O O O Hf Hf O O Hf O O Hf O O Hf Hf O O O O O O O O O O O Hf O O O Mg O Mg O O La O O Mg O O La Mg La O O La O", "tags": "000110000011010101110110011001011111011101001111100011011110010010101010121212222212222122112112112121211122111211212122112212222111211211211122111111111111111111", "positions_angstrom": [[0.76, 0.581, 6.08], [4.452, 4.374, 8.246], [8.65, 3.185, 6.969], [3.744, 3.548, 12.335], [10.11, 5.21, 10.413], [4.683, 7.5, 6.78], [5.706, 1.906, 6.173], [0.191, 9.733, 6.787], [2.17, 0.05, 5.428], [8.631, 1.666, 6.38], [6.005, 7.126, 10.729], [4.455, 6.751, 10.429], [9.533, 9.768, 7.929], [4.94, 1.561, 15.768], [4.379, 6.017, 6.167], [7.025, 2.981, 15.45], [1.183, 1.844, 7.005], [1.423, 1.244, 10.783], [6.53, 6.167, 11.898], [8.256, 1.197, 12.588], [5.341, 3.475, 5.908], [5.816, 10.265, 9.55], [5.815, 5.494, 13.229], [3.704, 10.429, 7.683], [3.813, 7.754, 8.135], [5.78, 8.598, 11.495], [9.835, 6.733, 10.374], [9.352, 4.511, 7.573], [2.787, 3.875, 6.269], [7.974, 3.742, 14.336], [4.206, 8.718, 5.789], [5.467, 3.044, 16.054], [10.311, 10.148, 9.311], [7.119, 5.149, 14.127], [3.164, 10.026, 11.617], [6.846, 0.655, 11.907], [7.197, 1.58, 5.63], [8.13, 9.202, 10.762], [3.191, 4.362, 9.306], [4.839, 6.536, 13.975], [8.646, 0.603, 7.623], [3.54, 4.07, 10.813], [1.56, 3.396, 7.217], [2.054, 3.38, 8.762], [3.211, 7.152, 9.476], [8.019, 2.744, 13.043], [2.066, 8.82, 11.605], [3.001, 1.063, 11.118], [2.164, 8.164, 10.14], [7.62, 7.162, 7.928], [9.89, 1.242, 5.387], [4.726, 0.668, 8.713], [6.704, 9.878, 10.895], [3.675, 1.927, 12.276], [8.622, 8.436, 7.925], [0.089, 0.325, 10.738], [6.954, 6.95, 9.425], [3.811, 1.418, 9.775], [5.211, 4.086, 12.723], [9.582, 4.357, 9.169], [0.354, 4.46, 6.938], [0.529, 9.495, 11.702], [4.675, 0.869, 5.453], [4.265, 4.461, 6.622], [9.42, 1.162, 11.43], [3.661, 10.243, 6.058], [2.403, 5.792, 9.205], [8.454, 5.859, 7.344], [0.257, 4.465, 11.599], [5.608, 1.663, 7.79], [4.949, 9.677, 14.489], [6.298, 7.531, 7.041], [2.898, 4.856, 19.266], [7.028, 1.353, 23.355], [8.145, 8.238, 19.428], [5.59, 1.352, 21.829], [3.628, -0.091, 15.807], [0.346, 4.848, 21.825], [6.703, 10.101, 21.542], [9.473, 4.846, 23.293], [4.177, 6.608, 21.35], [0.34, 1.352, 21.826], [10.746, 3.111, 17.74], [5.588, 8.354, 21.835], [4.175, 10.105, 21.347], [8.176, 10.101, 22.927], [9.435, 3.092, 21.342], [3.954, 6.644, 19.137], [8.178, 6.6, 22.927], [8.179, 3.097, 22.925], [2.774, 6.527, 17.352], [9.916, 7.489, 13.475], [4.217, 8.357, 23.307], [1.503, 4.79, 17.743], [7.938, 6.384, 17.697], [9.429, 6.602, 21.342], [4.2, 10.098, 19.173], [9.4, 9.916, 19.14], [1.776, 8.352, 23.354], [10.689, 4.873, 19.637], [2.926, 6.602, 22.932], [9.394, 3.264, 19.248], [6.712, 3.1, 21.534], [10.228, 1.344, 19.617], [0.478, 10.153, 17.835], [4.009, 3.028, 19.216], [1.462, 3.1, 21.534], [7.034, 4.848, 23.355], [1.425, 1.45, 18.18], [7.162, 8.269, 15.932], [2.625, 3.962, 13.37], [2.928, 3.1, 22.928], [10.67, 6.436, 17.615], [2.126, 1.058, 15.109], [1.455, 6.602, 21.541], [5.38, 8.327, 19.646], [1.453, 10.103, 21.541], [9.355, 6.569, 19.257], [2.924, 10.103, 22.931], [9.469, 8.352, 23.297], [5.431, 3.363, 17.646], [6.728, 8.272, 17.945], [4.219, 1.352, 23.303], [4.184, 3.098, 21.346], [6.806, 4.793, 18.364], [6.704, 6.603, 21.544], [1.782, 4.849, 23.354], [0.34, 8.353, 21.827], [5.595, 4.849, 21.83], [7.948, 3.199, 17.988], [1.638, 4.772, 15.704], [10.653, 8.263, 19.561], [9.425, 10.103, 21.34], [5.354, 4.825, 19.748], [5.224, 1.337, 19.654], [7.029, 8.351, 23.357], [3.017, 0.246, 17.689], [7.94, 10.128, 17.796], [1.776, 1.355, 23.356], [2.754, 2.972, 17.468], [1.356, 8.187, 17.549], [5.254, 9.661, 17.391], [4.222, 4.851, 23.299], [9.469, 1.347, 23.3], [4.42, 8.334, 13.281], [4.523, 4.166, 15.419], [4.198, 6.052, 15.963], [8.154, 4.944, 19.806], [8.711, 0.296, 13.849], [0.882, 5.459, 13.68], [2.347, 8.815, 15.826], [2.861, 8.408, 19.053], [9.372, 8.052, 11.693], [2.414, 7.926, 12.863], [2.577, 1.598, 19.736], [8.824, 6.794, 15.511], [2.684, 3.099, 15.312], [6.944, 0.035, 15.63], [10.246, 8.46, 16.117], [9.396, 4.351, 14.715], [0.504, 9.696, 14.533], [5.386, 6.472, 17.632]]}, "run_times": ["melt and quench of 2 cells with the learned potential PET-MAD, 64 runs (162 atoms): 2,331 to 4,431 s each on 4 vCPUs (AMD EPYC, Intel Xeon).", "r²SCAN relaxation, 128 runs (162 atoms): 132 to 919 s each on 16 vCPUs (AMD EPYC, Intel Xeon).", "HSE06 single point, 4 runs (162 atoms): 407 to 680 s each on 16 vCPUs (AMD EPYC, Intel Xeon)."]}